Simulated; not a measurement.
{"formula": "PbSiO3", "space_group": "P2/c", "property": "relaxed structure and ground state", "method": {"name": "r²SCAN", "program": "ABINIT 10.8.3", "in_general": "The crystal is relaxed with density functional theory in ABINIT, a plane-wave PAW code, using r²SCAN, a meta-GGA functional, with spin. DFT starts from a learned potential's guess (PET-MAD or PET-OMat) where that lies near the starting structure, and from the starting structure too where the guess goes far. A few collinear magnetic orders are tried wherever a moment survives, and the relaxation keeps the starting symmetry unless such an order lowers it. All this is at 0 K, for perfectly ordered crystals, without zero-point energy, spin–orbit coupling, a Hubbard U or long-range dispersion forces. ABINIT's PAW files are the JTH set, which was made with PBE.", "caveats": ["Spin–orbit coupling, which is left out, may narrow this gap. In our tests on 186 insulators with lead, pooled over methods from PBE and r²SCAN to hybrids and G₀W₀, it took 0.3 eV off the gap in the median, and up to 1.4.", "With this program's PAW files, the formation energies of some oxides, nitrides and fluorides lay 0.04 to 0.07 eV per atom from another program's in tests."]}, "values": {"volume_Å3_per_atom": 14.92, "density_g_per_cm3": 6.3, "formation_energy_eV_per_atom": -2.387, "band_gap_eV": 3.49, "least_direct_gap_eV": 3.54, "magnetic_order": "none"}, "structure": {"cell": {"a": 11.235, "b": 7.052, "c": 13.02, "beta": 119.77}, "sites": [["Pb", "4g", 0.1282, 0.4372, 0.1746], ["Pb", "4g", 0.1991, 0.1951, 0.9002], ["Pb", "4g", 0.4375, 0.1169, 0.347], ["Si", "4g", 0.1378, 0.0939, 0.6079], ["Si", "4g", 0.2495, 0.3183, 0.4626], ["Si", "4g", 0.4638, 0.373, 0.8457], ["O", "2a", 0, 0, 0], ["O", "2f", 0.5, 0.7257, 0.25], ["O", "4g", 0.0999, 0.215, 0.6944], ["O", "4g", 0.1408, 0.4535, 0.3571], ["O", "4g", 0.1844, 0.2591, 0.5457], ["O", "4g", 0.2454, 0.0742, 0.169], ["O", "4g", 0.2833, 0.1309, 0.4117], ["O", "4g", 0.3636, 0.4481, 0.2894], ["O", "4g", 0.3875, 0.4432, 0.5446], ["O", "4g", 0.4005, 0.2096, 0.8912]], "relaxed_in": "r²SCAN", "starting_structure": "a measured one from the Crystallography Open Database", "before_relaxation": {"space_group": "P2/c", "cell": {"a": 11.23, "b": 7.08, "c": 12.951, "beta": 119.57}, "sites": [["Pb", "4g", 0.1292, 0.4333, 0.1739], ["Pb", "4g", 0.199, 0.1959, 0.9001], ["Pb", "4g", 0.4373, 0.1143, 0.3469], ["Si", "4g", 0.1378, 0.093, 0.6086], ["Si", "4g", 0.2494, 0.3176, 0.4616], ["Si", "4g", 0.4641, 0.3746, 0.8461], ["O", "2a", 0, 0, 0], ["O", "2f", 0.5, 0.7249, 0.25], ["O", "4g", 0.1005, 0.2065, 0.6964], ["O", "4g", 0.1399, 0.4503, 0.3538], ["O", "4g", 0.1842, 0.2542, 0.5424], ["O", "4g", 0.2501, 0.0735, 0.171], ["O", "4g", 0.289, 0.1272, 0.4159], ["O", "4g", 0.3626, 0.4442, 0.2868], ["O", "4g", 0.3838, 0.4403, 0.5419], ["O", "4g", 0.3999, 0.2125, 0.8929]]}}, "measured": ["Measured at an unlisted temperature: a = 11.230 Å, b = 7.080 Å, c = 12.951 Å and β = 119.57° (Boucher and Peacor, Zeitschrift für Kristallographie 126, 98, 1968; COD 9008141). The relaxed volume is the same. In the measured cell, the relaxed fractional coordinates put every atom within 0.07 Å of its measured place."], "notes_on_the_results": {"notes": ["Relaxed PbSiO₃: space group P2/c, 60 atoms in the primitive cell, 14.92 Å³ per atom, 6.30 g/cm³", "Neighbours: Pb1 has 6 O (3 at 2.30 to 2.50 and 3 at 2.84 to 2.98 Å) [2 more O at 3.45 to 3.48 Å]. Pb2 has 5 O (4 at 2.33 to 2.55 and 1 at 2.95 Å) [1 more O at 3.25 Å]. Pb3 has 4 O (2 at 2.27, 1 at 2.46 and 1 at 2.47 Å) [PbO₄, all to one side, with angles of 73 to 153°]. Si1, Si2 and Si3 have 4 O at 1.60 to 1.65 Å [SiO₄ tetrahedron, angles 103 to 116°]. O1 has 2 Si at 1.63 Å (180° apart). O2 and O9 have 2 Si at 1.64 to 1.65 Å (129 to 130° apart). O3 has 1 Si at 1.63 Å and 3 Pb (1 at 2.34, 1 at 2.50 and 1 at 2.95 Å). O4 has 1 Si at 1.62 Å and 3 Pb (1 at 2.31, 1 at 2.55 and 1 at 2.84 Å). O5 has 2 Si at 1.63 and 1.64 Å (150° apart) and 1 Pb at 2.98 Å. O6 has 1 Si at 1.60 Å and 2 Pb at 2.27 and 2.90 Å. O7, O8 and O10 have 1 Si at 1.61 Å and 2 Pb at 2.27 to 2.47 Å. The shortest Si–Si distance is 2.96 Å, Pb–Si 3.40 Å and Pb–Pb 3.45 Å.", "Formation energy: −2.387 eV per atom, from fcc Pb (space group Fm-3m), Si (space group Fd-3m) and O₂ molecules.", "Magnetism: no moments survive from a start with parallel spins.", "Band gap (r²SCAN): 3.49 eV, indirect, from a point near k = (0.16, 0.5, 0.37) to the zone-boundary point k = (0, 0.5, 0). At their nearest, the two edges' k-points lie 0.27 Å⁻¹ apart. The least direct gap is 3.54 eV, at the zone-boundary point k = (0, 0.5, 0). Spin–orbit coupling, which is left out, may narrow this gap. In our tests on 186 insulators with lead, pooled over methods from PBE and r²SCAN to hybrids and G₀W₀, it took 0.3 eV off the gap in the median, and up to 1.4. Here k is in the reciprocal axes of the conventional cell."]}, "run_times": {"this_calculation": ["The learned potential PET-MAD, first guess at the structure, which DFT may not use (60 atoms): 14 s on 4 vCPUs (Intel Xeon).", "ABINIT, r²SCAN single point, 2 runs (60 atoms): 32 min (24 k-points) and 37 min (9 k-points, spin-polarised, light settings) on 16 vCPUs (Intel Xeon).", "The learned potential PET-OMat, finite-difference Hessian to precondition DFT's relaxation (60 atoms): 24 s on 4 vCPUs (AMD EPYC).", "ABINIT, r²SCAN relaxation (60 atoms, 9 k-points, 3 steps): 48 min on 16 vCPUs (Intel Xeon).", "ABINIT, r²SCAN single point with band energies (60 atoms, 12 k-points, bands at 111 k-points): 7.4 h on 16 vCPUs (Intel Xeon).", "Together these used 150 vCPU-hours."]}}